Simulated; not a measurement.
{"formula": "KGaCl4", "space_group": "Pnma", "property": "band gap", "method": {"name": "HSE06, without phonons or spin–orbit coupling, but for the values that name the coupling", "program": "dft"}, "values": {"band_gap_eV": 6.03, "gap_type": "direct", "valence_top_at": "Γ", "conduction_bottom_at": "Γ", "least_direct_gap_eV": 6.03, "band_gap_with_spin_orbit_eV": 6.02}, "structure": {"cell": {"a": 10.29, "b": 7.007, "c": 9.411}, "sites": [["K", "4c", 0.1975, 0.25, 0.218], ["Ga", "4c", 0.0587, 0.25, 0.6851], ["Cl", "4c", 0.2378, 0.25, 0.5621], ["Cl", "4c", 0.3855, 0.25, 0.9476], ["Cl", "8d", 0.0583, 0.5018, 0.8218]], "relaxed_in": "r²SCAN+rVV10", "starting_structure": "a calculated one from the Materials Cloud three-dimensional crystals database, as copied in the data set Massive Atomic Diversity"}, "ground_state": {"method": "r²SCAN+rVV10", "program": "dft", "energy_above_hull_meV_per_atom": 9, "band_gap_eV": 5.12, "magnetic_order": "none"}, "notes_on_the_results": {"notes": ["The gap with spin–orbit coupling is HSE06's, less the 0.01 eV that the coupling takes from the gap in r²SCAN on this structure.", "The remaining notes are on the crystal's structure and ground state.", "The crystal lies 9 meV per atom above another structure of this formula, a measured one (COD 2201772) in space group P2_1/c."], "on_the_method": {"known_error": "In our tests on 19 halides to which it gave over 6 eV, HSE06 was 2 eV narrower than the measured gap on average."}}, "run_times": {"this_property": ["HSE06 single point with band energies (24 atoms, 12 k-points, bands at 6 k-points): 25 s on 32 vCPUs (AMD EPYC).", "r²SCAN single point (24 atoms, 16 k-points): 23 s on 4 vCPUs (AMD EPYC).", "r²SCAN single point (24 atoms, 60 k-points): 12 s on 16 vCPUs (AMD EPYC).", "r²SCAN single point with band energies (24 atoms, 16 k-points, bands at 40 k-points): 15 s on 16 vCPUs (AMD EPYC).", "r²SCAN single point with band energies (24 atoms, 16 k-points, bands at 4 k-points): 22 s on 4 vCPUs (AMD EPYC).", "r²SCAN+SOC single point with band energies (24 atoms, 16 k-points, with a search for the band edges over many further k-points): 26 s on 16 vCPUs (AMD EPYC).", "Together these used 30 vCPU-minutes.", "Of these, the runs added for a study of the band edges with spin–orbit coupling (methods run: r²SCAN, r²SCAN+SOC) used 17 vCPU-minutes.", "A calculation may also rest on runs that weren't added for it."]}}